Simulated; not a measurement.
{"formula": "Sc2Co3Si", "space_group": "P6_3/mmc", "property": "shifts of the vibrations at Γ with pressure", "method": {"name": "harmonic modes at Γ, from force constants by displacements in r²SCAN, in cells with 2% less and more volume, with the shape and atoms relaxed, in the same magnetic order", "program": "The DFT code, with our own scripts for the modes and their slopes", "known_error": "In our only test on a metal, Sb, the slope was nearly twice the measured one, while in 14 insulators without moments, half of 62 measured slopes, all under 10 cm⁻¹ per GPa, were met within 0.4."}, "notes": ["A Grüneisen parameter is −d ln ν/d ln V, and a slope is that times the frequency over the bulk modulus, both at zero pressure and 0 K.", "In our tests, two codes' Grüneisen parameters differed by up to 0.15 for lines above 170 cm⁻¹, and mostly by up to 0.4 for those from 90 to 150, and none under 90 was compared. For a line near 90 cm⁻¹ that pressure softens fast, they were −5.9 and −4.4.", "In our tests on 20 non-magnetic metals in r²SCAN, 1.5 times the k-points along each axis changed the highest line's Grüneisen parameter by 3% or less in 18, and by 10 and 14% in the other two.", "The k-points can move a metal's low modes far: in our tests a denser mesh raised one by half in one metal, and made a large imaginary one real in another.", "The remaining notes are on the crystal's structure and ground state.", "r²SCAN puts the magnetic metals Cr, Fe and Co too low in energy beside many of their compounds, so one that has been made can seem unstable, most of all where that element is among its competing phases.", "r²SCAN can give a metal moments that are too large, or that the real one lacks, and can choose the wrong order."], "caution": "Some of these results are doubtful; see the notes after them.", "values": {"highest_mode_slope_cm-1_per_GPa": 5.1, "highest_mode_gruneisen_parameter": 1.93, "least_gruneisen_parameter_of_modes_from_50_cm-1": 0.51, "modes": [{"frequency_cm-1": 109, "symmetry": "E2g", "allowed_in": "Raman", "gruneisen_parameter": 1.8, "slope_cm-1_per_GPa": 1.4, "kinetic_energy_and_motion": "Co 99%"}, {"frequency_cm-1": 119, "symmetry": "E2u", "allowed_in": "neither Raman nor infrared", "gruneisen_parameter": 1.9, "slope_cm-1_per_GPa": 1.6, "kinetic_energy_and_motion": "Sc 85%"}, {"frequency_cm-1": 159, "symmetry": "E1u", "allowed_in": "infrared", "gruneisen_parameter": 2.1, "slope_cm-1_per_GPa": 2.4, "kinetic_energy_and_motion": "Co 63%, Sc 36%"}, {"frequency_cm-1": 175, "symmetry": "B1g", "allowed_in": "neither Raman nor infrared", "gruneisen_parameter": 1.39, "slope_cm-1_per_GPa": 1.8, "kinetic_energy_and_motion": "Sc 100%"}, {"frequency_cm-1": 181, "symmetry": "E1u", "allowed_in": "infrared", "gruneisen_parameter": 1.87, "slope_cm-1_per_GPa": 2.5, "kinetic_energy_and_motion": "Co 71%, Sc 18%"}, {"frequency_cm-1": 184, "symmetry": "E2g", "allowed_in": "Raman", "gruneisen_parameter": 1.47, "slope_cm-1_per_GPa": 2.0, "kinetic_energy_and_motion": "Co 95%"}, {"frequency_cm-1": 189, "symmetry": "A2g", "allowed_in": "neither Raman nor infrared", "gruneisen_parameter": 0.57, "slope_cm-1_per_GPa": 0.8, "kinetic_energy_and_motion": "Co 100%"}, {"frequency_cm-1": 195, "symmetry": "B1u", "allowed_in": "neither Raman nor infrared", "gruneisen_parameter": 0.51, "slope_cm-1_per_GPa": 0.7, "kinetic_energy_and_motion": "Co 100%"}, {"frequency_cm-1": 197, "symmetry": "B1g", "allowed_in": "neither Raman nor infrared", "gruneisen_parameter": 1.61, "slope_cm-1_per_GPa": 2.3, "kinetic_energy_and_motion": "Co 100%"}, {"frequency_cm-1": 205, "symmetry": "A2u", "allowed_in": "infrared", "gruneisen_parameter": 1.61, "slope_cm-1_per_GPa": 2.4, "kinetic_energy_and_motion": "Sc 69%, Co 22%"}, {"frequency_cm-1": 206, "symmetry": "E1g", "allowed_in": "Raman", "gruneisen_parameter": 1.28, "slope_cm-1_per_GPa": 1.9, "kinetic_energy_and_motion": "Co 100%"}, {"frequency_cm-1": 218, "symmetry": "E2u", "allowed_in": "neither Raman nor infrared", "gruneisen_parameter": 1.17, "slope_cm-1_per_GPa": 1.9, "kinetic_energy_and_motion": "Co 93%"}, {"frequency_cm-1": 223, "symmetry": "B2u", "allowed_in": "neither Raman nor infrared", "gruneisen_parameter": 0.57, "slope_cm-1_per_GPa": 0.9, "kinetic_energy_and_motion": "Si 38%, Sc 36%, Co 26%; stretches Co–Si"}, {"frequency_cm-1": 242, "symmetry": "E1g", "allowed_in": "Raman", "gruneisen_parameter": 1.41, "slope_cm-1_per_GPa": 2.5, "kinetic_energy_and_motion": "Sc 100%"}, {"frequency_cm-1": 248, "symmetry": "B2u", "allowed_in": "neither Raman nor infrared", "gruneisen_parameter": 0.91, "slope_cm-1_per_GPa": 1.7, "kinetic_energy_and_motion": "Sc 62%, Co 28%"}, {"frequency_cm-1": 250, "symmetry": "E2g", "allowed_in": "Raman", "gruneisen_parameter": 1.49, "slope_cm-1_per_GPa": 2.7, "kinetic_energy_and_motion": "Sc 95%"}, {"frequency_cm-1": 262, "symmetry": "A1g", "allowed_in": "Raman", "gruneisen_parameter": 1.19, "slope_cm-1_per_GPa": 2.3, "kinetic_energy_and_motion": "Sc 99%"}, {"frequency_cm-1": 292, "symmetry": "E1u", "allowed_in": "infrared", "gruneisen_parameter": 1.57, "slope_cm-1_per_GPa": 3.4, "kinetic_energy_and_motion": "Si 79%, Sc 16%; stretches Co–Si"}, {"frequency_cm-1": 305, "symmetry": "A1g", "allowed_in": "Raman", "gruneisen_parameter": 1.89, "slope_cm-1_per_GPa": 4.2, "kinetic_energy_and_motion": "Co 99%"}, {"frequency_cm-1": 317, "symmetry": "E2u", "allowed_in": "neither Raman nor infrared", "gruneisen_parameter": 1.67, "slope_cm-1_per_GPa": 3.9, "kinetic_energy_and_motion": "Si 84%; stretches Co–Si"}, {"frequency_cm-1": 355, "symmetry": "A2u", "allowed_in": "infrared", "gruneisen_parameter": 1.88, "slope_cm-1_per_GPa": 4.9, "kinetic_energy_and_motion": "Si 81%, Co 18%; stretches Co–Si"}, {"frequency_cm-1": 363, "symmetry": "B2u", "allowed_in": "neither Raman nor infrared", "gruneisen_parameter": 1.93, "slope_cm-1_per_GPa": 5.1, "kinetic_energy_and_motion": "Si 52%, Co 46%; stretches Co–Si"}], "bulk_modulus_GPa": 136, "percent_change_of_axes_for_1_percent_of_volume": {"a": 0.28, "c": 0.43}}, "structure": {"cell": {"a": 4.911, "c": 7.949}, "sites": [["Sc", "4f", "1/3", "2/3", 0.0668], ["Co", "6h", 0.8282, 0.6564, 0.25], ["Si", "2a", 0, 0, 0]], "relaxed_in": "r²SCAN", "starting_structure": "a calculated one from the Materials Project"}, "ground_state": {"method": "r²SCAN", "program": "dft", "energy_above_hull_meV_per_atom": 15, "magnetic_order": "antiferromagnetic"}, "notes_on_the_results": {"notes": ["If it's really a metal, free electrons largely hide the infrared lines.", "A separate calculation of its harmonic spectrum, by frozen waves, found no imaginary mode at its own wavevectors."]}, "run_times": {"this_property": ["r²SCAN relaxation in a fixed cell, 5 runs (12 atoms, 700 k-points, spin-polarised): from 21 s (1 step) to 36 s (3 steps) on 16 vCPUs (AMD EPYC), summing to 2.6 min.", "r²SCAN finite-difference Γ-point phonons with their ground state, 3 runs (12 atoms, 700 k-points, spin-polarised): 13 to 14 min each on 16 vCPUs (AMD EPYC), summing to 42 min.", "Together these used 12 vCPU-hours."]}}